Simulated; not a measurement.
{"formula": "GdVO3", "space_group": "P-1", "property": "refractive index and optical absorption", "method": {"name": "r²SCAN+U by independent particles, moved to HSE06's gap, without excitons, local fields, phonons or spin–orbit coupling", "program": "dft", "known_error": "We have no test on magnets, and in our tests on 54 other crystals with direct gaps over 1.2 eV, it missed the refractive index measured below the gap by 3% on average."}, "notes": ["The onsets share the error of HSE06's gap. In our tests on 44 magnetic insulators of 3d metals, HSE06 missed the measured gap, mostly an edge of absorption, by 0.7 eV on average, and was usually too wide.", "Coordinates of k are in the reciprocal axes of the conventional cell.", "The remaining notes are on the crystal's structure and ground state.", "In our tests on oxides, the gap in r²SCAN with a U missed measured ones by 0.5 eV on average, and was about as often too wide as too narrow.", "r²SCAN+U can choose the wrong magnetic order, or give one to a crystal that really has none.", "With a U, an order of the d orbitals can distort a crystal far more than it really does."], "caution": "Some of these results are doubtful; see the notes after them.", "structure": {"cell": {"a": 5.391, "b": 5.445, "c": 5.753, "alpha": 117.46, "beta": 90.48, "gamma": 118.72}, "sites": [["Gd", "2i", 0.135, 0.2639, 0.3966], ["V", "2i", 0.338, 0.6882, 0.0302], ["O", "2i", 0.0626, 0.7679, 0.2317], ["O", "2i", 0.2886, 0.814, 0.768], ["O", "2i", 0.466, 0.5248, 0.2322]], "relaxed_in": "r²SCAN+U (U = 1 eV on V)", "starting_structure": "a calculated one from the Open Quantum Materials Database"}, "values": {"refractive_index_at_long_wavelengths": 2.1, "electronic_permittivity": 4.4, "refractive_index_at_589_nm": 2.16, "refractive_index_at_589_nm_by_polarisation": {"at 66° from c": 2.08, "at 28° from a": 2.19, "at 24° from b": 2.21}, "birefringence_at_long_wavelengths": 0.103, "birefringence_at_589_nm": 0.128, "abbe_number": 19, "onset_of_direct_absorption_at_1_per_μm_eV": 2.96, "onset_above_band_gap_eV": 0.07, "onset_of_direct_absorption_at_10_per_μm_eV": 3.24, "direct_absorption_at_589_nm_per_μm": 0, "efficiency_of_an_ideal_solar_cell_0.5_μm_thick_by_direct_absorption_percent": 4.6}, "ground_state": {"method": "r²SCAN+U", "program": "dft", "energy_above_hull_meV_per_atom": 163, "magnetic_order": "ferrimagnetic", "kind_of_order_is_decided_in_this_method": false}, "notes_on_the_results": {"notes": ["Every transition is moved up by 1.50 eV, which makes the least direct gap 2.96 eV, as in HSE06. The band gap in HSE06 is 2.89 eV, and without phonons nothing is absorbed between the two.", "The transition across r²SCAN+U's least direct gap, at the zone-boundary point k = (0.5, −0.5, 0), is weak: its Kane energy 2|p|²/m is 0.06 eV, as a mean over polarisations. No transition at that point up to 3.0 eV higher has a mean Kane energy of 1 eV.", "Some polarisation reaches 1 per μm at 2.96 eV, and at 3.08 eV all of them do, a spread of 0.12 eV. The first polarisation lies at 34° from c and the last at 64° from c, 81° apart.", "Up to 10 eV, the mean ε₂, smoothed, has peaks of 1.1 at 3.2 eV, 0.96 at 4.8 eV and 6.3 at 8.0 eV.", "Sunlight (AM1.5G) offers 2.5 mA/cm² above the band gap of 2.89 eV, of which a film 500 nm thick on a mirror, with no reflection at its front, absorbs 1.9 by direct transitions. With only the radiative loss of a perfect absorber with that gap, a film's efficiency would be 4.6%. That is as uncertain as the absorption near the edge.", "The shift exceeds the gap that it corrects, so the strength of the absorption near the edge is uncertain. Where that absorption is strong, the index is uncertain too, even at long wavelengths. In a magnet one shift for all transitions is crude, and those within an ion's own shell, which colour many such crystals, are missing. r²SCAN+U misplaces the f levels of Gd, so the transitions from or to them are unreliable.", "The remaining notes are on the crystal's structure and ground state.", "The crystal's relaxation began in space group R-3 with 10 atoms in the primitive cell, and didn't keep that symmetry.", "The crystal lies 163 meV per atom above another structure of this formula, one from the Materials Project in space group Pnma.", "The magnetic order is undecided, since the lowest states are too close to rank with confidence.", "The gap depends on the order: in r²SCAN+U and on the same k-points, another state, with opposed spins and no net moment, has a gap that is 0.20 eV wider."]}, "run_times": {"this_property": ["HSE06 single point with band energies (10 atoms, 60 k-points, bands at 11 k-points, spin-polarised): 51 s on 16 vCPUs (AMD EPYC).", "r²SCAN+U single point with independent-particle optics, 2 runs (10 atoms, 7×7×7 k-mesh, spin-polarised): 75 s (1 k-point for the optics, 48 empty bands) and 5.1 min (63 empty bands) on 16 vCPUs (AMD EPYC).", "Together these used 1.9 vCPU-hours."]}}